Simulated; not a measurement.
{"formula": "In5Sn2", "space_group": "C2/m", "property": "relaxed structure and formation energy", "method": {"name": "r²SCAN", "program": "dft", "known_error": "On alloys and other crystals with few anions or none in our tests, it missed measured formation enthalpies by 0.05 eV per atom and volumes by 1.5% on average. Its competing phases and elements may have used any of our builds. Put on one zero, their energies agreed within 0.13 meV per atom in nine of ten, but about one magnetic run in fifty ended in another state."}, "notes": ["DFT took every step of the relaxation. No distortion of lower symmetry was looked for, except any that an order of spins or orbitals brings, so the crystal may be unstable against one.", "The hull is built from a list of measured and predicted phases of these elements, in the same method. Most of those were relaxed by a learned potential and then loosely by DFT, which in a few left the potential's cell as it was.", "The states at the Fermi level are averaged over about 0.1 eV.", "A label such as In1 counts that element's sites, in the structure's order.", "The formation energy is relative to tetragonal In and grey Sn.", "r²SCAN puts grey tin, the reference for Sn, about 0.1 eV per atom too far below white tin, the metal (against the real difference in Mehl et al., arXiv:2010.07168). So a metal's formation energy can be about 0.1 eV too high for each Sn atom, as our fit to measured intermetallics also finds, with a wide scatter. That changes its energy above the hull only where elemental Sn is a competing phase."], "caution": "Some of these results are doubtful; see the notes after them.", "structure": {"cell": {"a": 10.038, "b": 4.446, "c": 8.703, "beta": 103.81}, "sites": [["In", "2a", 0, 0, 0], ["In", "4i", 0.1459, 0, 0.4187], ["In", "4i", 0.2848, 0, 0.8628], ["Sn", "4i", 0.4307, 0, 0.2993]], "relaxed_in": "r²SCAN", "before_relaxation": {"source": "a calculated one from the Alexandria database", "space_group": "C2/m", "cell": {"a": 10.267, "b": 4.891, "c": 7.914, "beta": 105.24}, "sites": [["In", "2a", 0, 0, 0], ["In", "4i", 0.1431, 0, 0.4259], ["In", "4i", 0.285, 0, 0.8555], ["Sn", "4i", 0.4301, 0, 0.2882]]}}, "values": {"formation_energy_eV_per_atom": 0.063, "energy_above_hull_meV_per_atom": 77, "cohesive_energy_eV_per_atom": 2.58, "band_gap_eV": 0.0, "states_at_fermi_level_per_eV_per_atom": 0.4, "unenhanced_sommerfeld_coefficient_mJ_per_K2_per_mol_of_atoms": 0.95, "density_g_per_cm3": 7.15, "volume_Å3_per_atom": 26.94, "magnetic_order": "none", "formation_energy_with_spin_orbit_eV_per_atom": 0.064, "band_gap_with_spin_orbit_eV": 0.0, "states_at_fermi_level_with_spin_orbit_per_eV_per_atom": 0.4, "dimensions_of_bonding": 3, "is_polar": false, "nearest_neighbours_Å": {"In–Sn": 3.1, "In–In": 3.13}, "neighbours": {"In1": "8 In (4 at 3.13, 2 at 3.35 and 2 at 3.59 Å) and 4 Sn at 3.62 Å [distorted cuboctahedron]", "In2": "5 Sn (2 at 3.10, 1 at 3.27 and 2 at 3.53 Å) and 6 In at 3.15 to 3.59 Å", "In3": "7 In at 3.13 to 3.50 Å and 3 Sn (2 at 3.19 and 1 at 3.47 Å)", "Sn": "10 In at 3.10 to 3.62 Å and 1 Sn at 3.44 Å"}, "lowest_mixture_of_other_formulas": [{"formula": "In", "space_group": "Cmce", "share_of_atoms": 0.714, "formation_energy_eV_per_atom": -0.019, "lies_below_the_elements_reference": true, "structure_is_by_analogy": true}, {"formula": "Sn", "share_of_atoms": 0.286}], "energy_above_that_mixture_meV_per_atom": 77}, "notes_on_the_results": {"notes": ["The values with spin–orbit coupling rest on a further run, with no atom moved. All the others leave it out. The coupling's change in the states at the Fermi level is only rough, above all near a band's edge, since its tetrahedra aren't corrected for the bands' curvature.", "Started from a learned potential's guess instead, DFT relaxes the crystal into another form, which isn't clearly lower.", "Another structure of this formula, one from Alexandria in space group C2/m too, with much the same sites, lies 8 meV per atom above the crystal.", "No lower state came from starting with parallel or opposed spins."]}, "run_times": {"relaxation_and_ground_state": ["The learned potential PET-MAD, first guess at the structure, which DFT may not use (7 atoms): 11 s on 4 vCPUs (AMD EPYC).", "r²SCAN single point, 12 runs (7 atoms): from 9 s (192 k-points, light settings) to 22 s (192 k-points, spin-polarised, light settings) on 4 vCPUs (AMD EPYC), summing to 2.6 min.", "r²SCAN single point, 8 runs (14 atoms, spin-polarised, light settings): from 9 s to 14 s (both of those: 96 k-points) on 16 vCPUs (AMD EPYC), summing to 88 s.", "r²SCAN relaxation, 4 runs (7 atoms): from 21 s (200 k-points, 15 steps) to 36 s (480 k-points, 14 steps) on 16 vCPUs (AMD EPYC), summing to 1.9 min.", "r²SCAN relaxation, 2 runs (7 atoms, 100 k-points): 16 s (5 steps) and 21 s (8 steps) on 4 vCPUs (AMD EPYC).", "r²SCAN single point with band energies (7 atoms, 240 k-points, bands at 368 k-points): 12 s on 16 vCPUs (AMD EPYC).", "r²SCAN single point with density of states (7 atoms, 98 k-points, 784-point k-mesh for the density of states): 8 s on 16 vCPUs (AMD EPYC).", "r²SCAN+SOC single point with density of states (7 atoms, 98 k-points, 784-point k-mesh for the density of states): 24 s on 16 vCPUs (AMD EPYC).", "Together these used 80 vCPU-minutes."]}}